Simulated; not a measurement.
{"formula": "KMnVTe3", "space_group": "P2_1/m", "property": "effective masses", "method": {"name": "r²SCAN+rVV10 without spin–orbit coupling or phonons, as the bare bands' conductivity masses, averaged over each edge's carriers at 300 K", "program": "The DFT code and BoltzTraP2 26.3.1"}, "notes": ["A carrier's mass is the harmonic mean over directions.", "The distance to the next band is the least at one k-point, among the states within 0.1 eV of the edge.", "The moments are held in their order, which a real crystal may have lost at 300 K. Another order, even of nearly the same energy, can halve or double a heavy mass.", "Values are capped at 50 mₑ. A heavier mass is only rough, and the interpolation's noise can make it far too light.", "The remaining notes are on the crystal's structure and ground state.", "r²SCAN+rVV10 can choose the wrong magnetic order, or give one to a crystal that really has none."], "caution": "Some of these results are doubtful; see the notes after them.", "values": {"electron_mass_mₑ": 13, "electron_masses_by_direction_mₑ": {"along b": 5.7, "at 2° from c": 25, "at 2° from the normal to the bc plane": "over 50"}, "electron_density_of_states_mass_mₑ": 10, "effective_density_of_conduction_states_at_300_K_per_cm3": 7.9e+20, "distance_to_the_next_conduction_band_of_its_spin_eV": 0.0, "hole_mass_mₑ": 0.64, "hole_masses_by_direction_mₑ": {"along b": 0.22, "at 15° from the normal to the ab plane": 47, "at 15° from a": "over 50"}, "hole_density_of_states_mass_mₑ": 2.3, "effective_density_of_valence_states_at_300_K_per_cm3": 8.9e+19, "distance_to_the_next_valence_band_of_its_spin_eV": 0.1}, "structure": {"cell": {"a": 9.042, "b": 4.166, "c": 10.805, "beta": 119.26}, "sites": [["K", "2e", 0.0457, 0.25, 0.2482], ["Mn", "2e", 0.5255, 0.25, 0.6065], ["V", "2e", 0.4732, 0.25, 0.122], ["Te", "2e", 0.3039, 0.25, 0.841], ["Te", "2e", 0.6883, 0.25, 0.4514], ["Te", "2e", 0.7429, 0.25, 0.8796]], "relaxed_in": "r²SCAN+rVV10", "starting_structure": "a calculated one from the Alexandria database"}, "ground_state": {"method": "r²SCAN+rVV10", "program": "dft", "energy_above_hull_meV_per_atom": 37, "magnetic_order": "antiferromagnetic"}, "notes_on_the_results": {"notes": ["Electrons: 5.71 mₑ along b, 25.1 at 2° from c and 55 at 2° from the normal to the bc plane, with a harmonic mean of 12.9. Their density-of-states mass, with all bands and valleys, is 9.97 mₑ. At the edge's own wavevector, the next band of its spin lies 0.21 eV higher. Among the states within 0.1 eV of the edge, that vertical distance falls to zero.", "Holes: 0.22 mₑ along b, 47.2 at 15° from the normal to the ab plane and 270 at 15° from a, with a harmonic mean of 0.64. Their density-of-states mass, with all bands and valleys, is 2.33 mₑ. At the edge's own wavevector, the next band of its spin lies 0.29 eV lower. Among the states within 0.1 eV of the edge, that vertical distance falls to about 0.10 eV.", "The real crystal may be a metal, without these band edges.", "The magnetic cell is twice as large as the crystal's primitive cell. That folds the bands, so the next band can be the same one, brought from another wavevector.", "The remaining notes are on the crystal's structure and ground state.", "The crystal's relaxation moved far from the starting structure.", "The ground state's band edges weren't searched for again with spin–orbit coupling, so its gap with that may be too wide.", "Calculated moments can open a gap as narrow as this crystal's in one that is really a metal, as r²SCAN's do in TaSe₂, though a real gap may also be wider."], "on_the_method": {"known_error": "We have no test on magnets or on bands as narrow as its electrons', whose masses depend strongly on the functional, and whose real carriers often hop as small polarons."}}, "run_times": {"this_property": ["r²SCAN+rVV10 single point with band energies, 7 runs (24 atoms, 60 k-points, spin-polarised): from 16 s (bands at 1 k-point) to 2.2 min (bands at 257 k-points) on 16 vCPUs, summing to 9.5 min.", "BoltzTraP2, band interpolation and Boltzmann transport (24 atoms, 12 bands, 664 irreducible k-points): 15 s on 4 vCPUs (Intel Xeon).", "Together these used 2.6 vCPU-hours."]}}